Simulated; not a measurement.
{"formula": "BaCaMgBi2", "space_group": "Cmc2_1", "property": "band gap under pressure", "method": {"name": "r²SCAN+rVV10, from cells of slightly less and more volume with the shape and atoms relaxed, at 0 K", "program": "dft", "known_error": "In our tests of r²SCAN on nine mostly stiff crystals without moments, the gap's dE/d ln V was on average 1.0 eV from the measured one and its dE/dP 7 meV per GPa, though a soft crystal's error per GPa can be many times that."}, "notes": ["The remaining notes are on the crystal's structure and ground state.", "Without spin–orbit coupling, the gap in r²SCAN+rVV10 of a compound of Pb, Bi or Po can be far wider than the real one, as it is in PbTe and Bi₂Te₃.", "With spin–orbit coupling a gap in r²SCAN+rVV10 is usually too narrow, so it needn't be nearer the real one than the gap without."], "caution": "Some of these results are doubtful; see the notes after them.", "values": {"gap_slope_with_pressure_meV_per_GPa": -84.7, "gap_slope_with_log_volume_eV": 2.83, "least_direct_gap_slope_with_log_volume_eV": 2.49, "hydrostatic_bulk_modulus_GPa": 33.4}, "structure": {"cell": {"a": 4.859, "b": 18.966, "c": 7.509}, "sites": [["Ba", "4a", 0, 0.1978, 0], ["Ca", "4a", 0, 0.0195, 0.2917], ["Mg", "4a", 0, 0.4067, 0.1185], ["Bi", "4a", 0, 0.1655, 0.5151], ["Bi", "4a", 0, 0.4406, 0.5102]], "relaxed_in": "r²SCAN+rVV10", "starting_structure": "a calculated one from the Open Quantum Materials Database"}, "ground_state": {"method": "r²SCAN+rVV10", "program": "dft", "energy_above_hull_meV_per_atom": 0, "band_gap_eV": 0.47, "band_gap_with_spin_orbit_eV": 0.0, "magnetic_order": "none"}, "notes_on_the_results": {"notes": ["With 2% less and more volume (steps of 0.02 in ln V), and the shape and atoms relaxed, the pressure changes by +0.70 and −0.64 GPa, which is a bulk modulus of 33.4 GPa. Each 1% of volume changes a by 0.18%, b by 0.34% and c by 0.48%.", "The r²SCAN+rVV10 gap changes by −57 meV when squeezed and by +56 meV when stretched, so dE/d ln V is 2.83 eV and dE/dP is −84.7 meV per GPa.", "The least direct gap changes by −51 meV when squeezed and by +49 meV when stretched, so its dE/d ln V is 2.49 eV and its dE/dP is −74.5 meV per GPa.", "Spin–orbit coupling closes the gap in r²SCAN+rVV10, so these values, which leave it out, may be far off."]}, "run_times": {"this_property": ["r²SCAN+rVV10 relaxation in a fixed cell, 6 runs (10 atoms, 144 k-points): from 17 s (2 steps) to 32 s (4 steps) on 16 vCPUs (AMD EPYC), summing to 2.6 min.", "r²SCAN+rVV10 single point with band energies, 3 runs (10 atoms, 80 k-points, bands at 18 k-points): 28 to 29 s each on 4 vCPUs (AMD EPYC), summing to 86 s.", "Together these used 48 vCPU-minutes."]}}